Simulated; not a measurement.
{"formula": "FeCoSi", "space_group": "P-3m1", "property": "orbital make-up of the electronic states", "method": {"name": "r²SCAN, with Löwdin's projections of the states", "program": "our DFT code", "known_error": "In our tests on 61 crystals, our DFT code and VASP agreed within 0.05 eV on a centre and 1 point on a share nine times in ten, but another choice of orbitals often changes a share by 10 to 60% of itself, and typically moves a centre by 0.1 eV, or by 0.3 for an early metal's d and 0.7 for a metal's p."}, "notes": ["Our DFT code projects the states on free atoms' orbitals, made orthogonal by Löwdin's method, and our own script averages over energy, so counts and shares are approximate.", "A shell's centre is the mean energy of the middle 80% of its filled states, over all its element's atoms, and its marks are the means around their 10% and 90% points. Its count includes its share of the bonds, so a formally empty shell has one too.", "Energies are from the Fermi level, and states are counted down to −12 eV, or −17 for Si 3p. A shell may have gaps between its marks, so its centre is a mean and needn't be a level. Weight in a distant band can pull a mark far out, and the centre too.", "Densities of states are of both spins, and are converged to about 5%, except beside narrow peaks and in dips. Those at the Fermi level are averaged over about 0.1 eV, so beside a steep edge they take in its tail.", "The rest of the states lies in shells that aren't named, such as most elements' outer s, or in no orbital, as between the atoms. Most metals' empty p shells aren't projected on, so their neighbours' counts and shares take in part of that weight.", "The remaining notes are on the crystal's structure and ground state.", "r²SCAN puts the magnetic metals Cr, Fe and Co too low in energy beside many of their compounds, so one that has been made can seem unstable, most of all where that element is among its competing phases.", "r²SCAN can give a metal moments that are too large, or that the real one lacks, and can choose the wrong order."], "structure": {"cell": {"a": 3.913, "c": 4.832}, "sites": [["Fe", "1a", 0, 0, 0], ["Fe", "1b", 0, 0, 0.5], ["Co", "2d", "1/3", "2/3", 0.17], ["Si", "2d", "1/3", "2/3", 0.6736]], "relaxed_in": "r²SCAN", "starting_structure": "a calculated one from the Materials Project"}, "values": {"filled_shells": {"Fe 3d": {"electrons_per_atom": 6.9, "centre_eV": -2.79, "lower_mark_eV": -5.4, "upper_mark_eV": -0.8}, "Co 3d": {"electrons_per_atom": 8.0, "centre_eV": -2.56, "lower_mark_eV": -5.0, "upper_mark_eV": -1.0}, "Si 3p": {"electrons_per_atom": 3.0, "centre_eV": -5.16, "lower_mark_eV": -8.6, "upper_mark_eV": -2.0}}, "states_at_the_fermi_level_per_eV_per_atom": 0.21, "mean_states_per_eV_per_atom_in_ranges_from_the_fermi_level": {"−1.5 to 0 eV": 0.92, "−0.3 to 0 eV": 0.25, "0 to 0.3 eV": 0.21, "0 to 1.5 eV": 0.6}, "shares_at_the_fermi_level_percent": {"Fe 3d": 33, "Co 3d": 29, "Si 3p": 25, "the rest": 14}, "states_at_the_fermi_level_per_eV_per_atom_of_its_element": {"Fe 3d": 0.21, "Co 3d": 0.18, "Si 3p": 0.16}}, "ground_state": {"method": "r²SCAN", "program": "our DFT code", "energy_above_hull_meV_per_atom": 38, "magnetic_order": "ferromagnetic"}, "notes_on_the_results": {"notes": ["Within 1.5 eV of the Fermi level the density of states, per eV and atom and averaged over about 0.1 eV, is highest (1.80) at the lower end of that range. Within 1.5 eV of the Fermi level it is lowest (0.20) at +0.35 eV.", "The remaining notes are on the crystal's structure and ground state.", "The crystal's relaxation began in space group Pnma with 12 atoms in the primitive cell, and didn't keep that symmetry, though it ended within 0.03 Å of some that it had lacked."]}, "run_times": {"this_property": ["Our DFT code, r²SCAN single point with density of states (24 atoms, 216 k-points, 1,190-point k-mesh for the density of states, spin-polarised): 8.9 min on 16 vCPUs (Intel Xeon)."]}}